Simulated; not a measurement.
{"material": "amorphous Si₈₀Ti₂₀ oxide", "family": "silicate glasses and oxynitrides", "design": {"base": "Si", "second": "Ti", "second_percent": 20, "third": null, "third_percent": 0, "fourth": null, "fourth_percent": 0, "nitrogen": 0}, "nominal_atomic_percent": {"O": 66.67, "Si": 26.67, "Ti": 6.67}, "method": "One cell of this glass, which learned potentials quenched from the melt and DFT then relaxed. One cell's values scatter about the glass's. Springs kept the hot anions from pairing. So fast a quench leaves more disorder than a real glass has, and the composition may really crystallise or unmix. VASP then calculated the cells in r²SCAN+rVV10 at one k-point, without spin. A cell counts as relaxed if no force is over 0.15 eV/Å. A learned potential proposes how the ions follow a strain or a field, and directions in which it slides are pinned. That can leave one cell's modulus a fifth too high. The moduli are Voigt's averages, an upper bound. Neighbours are counted within 1.32 times the cation's usual distance to its three nearest anions, and their means are over the cations. The mean bond length averages each kind of bond's median. The formation energy is from the elements' crystals and molecules, whose runs had their own cutoff and k-meshes, with no correction. The electrons' responses are plain r²SCAN's. The spectrum is of independent electrons on a finer mesh, with the empty bands raised by HSE06's shift. Tauc's line is fitted where α is 30,000 to 200,000 per cm, and no gap is given where it ends well below the cells' lowest transitions. The index is at 633 nm, from ε∞ in a finite field, with that spectrum's dispersion.", "check_against_measurements": {"summary": "Against measurements on dense films and bulk glasses of oxides and oxynitrides, this method's mean error, and its root-mean-square error in a change, were: density 1% low and 5% (45 cases); Young's modulus 18% low and 21% (29 cases); index 1% high and 3% (34 cases); dielectric constant κ 3% low and 37% (76 cases); Tauc gap 13% low and 23% (31 cases, and 1 with no value). Over amorphous materials of all sorts, they were 1% high and 2% for 50 bond lengths, and 1% high and 13% for 53 coordination numbers. No formation energy or thermal conductivity was compared.", "properties": {"density": {"bar": "met", "least_change_taken_as_resolved": "12%"}, "Young's modulus": {"bar": "missed, with an error in a change of 21% (23% among films), against a bar of 11% and 64% for predicting no change", "least_change_taken_as_resolved": "26%"}, "refractive index": {"bar": "missed, with an error in a change of 4.1% among films, against a bar of 3.5% and 19% for predicting no change", "least_change_taken_as_resolved": "7%"}, "dielectric constant κ": {"bar": "missed, with an error in a change of 37% (45% among films), against a bar of 15% and 90% for predicting no change", "least_change_taken_as_resolved": "57%"}, "Tauc gap": {"bar": "missed, with an error in a change of 23%, against a bar of 9% and 39% for predicting no change", "least_change_taken_as_resolved": "26%"}, "mean bond length": {"bar": "missed, with an error in a change of 2.7% among films, against a bar of 2% and 22% for predicting no change", "least_change_taken_as_resolved": "4%"}, "mean coordination number": {"bar": "missed, with an error in a change of 13% (15% among films), against a bar of 10% and 69% for predicting no change", "least_change_taken_as_resolved": "17%"}}}, "atoms_in_the_cell": {"O": 68, "Si": 27, "Ti": 7}, "density_g_per_cm3": 2.384, "youngs_modulus_gpa": 54.014, "mean_coordination": 4.0, "mean_bond_length_angstrom": 1.662, "formation_energy_ev_per_atom": -3.008, "bulk_modulus_gpa": 30.801, "shear_modulus_gpa": 22.362, "failures": [], "structure_from_the_learned_potential": {"cubic_cell_side_angstrom": 11.472, "positions_angstrom": {"O": [[7.692, 9.845, 1.162], [11.281, 3.152, 5.299], [8.616, 5.07, 3.199], [9.831, 11.449, 1.321], [2.452, 0.726, 5.125], [4.039, 7.269, 2.564], [0.649, 2.855, 0.329], [5.641, 8.232, 0.728], [6.375, 2.527, 8.201], [6.04, 10.05, 8.668], [4.883, 7.501, 5.091], [7.467, 3.065, 1.899], [10.504, 5.517, 7.58], [3.152, 0.528, 2.519], [4.17, 10.871, 7.033], [9.807, 7.512, 9.327], [7.194, 4.92, 11.182], [7.851, 10.6, 4.629], [10.562, 1.372, 10.128], [9.559, 2.649, 3.344], [1.058, 5.39, 5.162], [2.057, 3.15, 3.875], [5.428, 10.968, 1.573], [9.651, 9.664, 10.853], [5.273, 3.129, 10.58], [10.218, 10.153, 3.511], [7.774, 5.091, 8.697], [5.271, 0.01, 4.215], [3.051, 9.951, 0.435], [1.22, 9.284, 10.59], [2.652, 4.494, 10.149], [6.83, 8.517, 6.599], [8.418, 2.752, 6.377], [0.602, 10.106, 1.647], [8.487, 9.533, 8.464], [8.192, 0.375, 10.863], [4.789, 5.55, 0.559], [8.569, 1.053, 8.359], [1.519, 10.081, 6.332], [9.864, 5.083, 10.176], [3.407, 9.405, 4.217], [3.157, 7.475, 10.568], [7.286, 6.518, 4.852], [0.279, 0.817, 3.028], [3.547, 9.794, 9.29], [8.431, 2.898, 10.162], [6.485, 6.329, 2.348], [0.135, 4.462, 2.899], [1.261, 0.418, 11.252], [1.407, 2.312, 9.346], [5.93, 6.073, 7.022], [5.28, 5.464, 9.466], [0.653, 6.269, 9.35], [5.174, 2.026, 2.543], [0.936, 5.836, 0.572], [6.817, 7.548, 9.011], [7.212, 1.674, 4.121], [11.057, 9.688, 8.525], [3.796, 2.91, 8.385], [9.901, 0.53, 5.388], [9.718, 4.077, 1.023], [6.752, 0.65, 6.448], [6.234, 4.177, 3.891], [4.783, 0.725, 9.357], [5.878, 9.005, 3.151], [1.793, 4.402, 7.662], [0.832, 7.503, 6.924], [10.028, 9.399, 5.923]], "Si": [[2.388, 3.518, 8.861], [1.456, 10.388, 0.322], [6.172, 9.514, 1.621], [9.466, 10.503, 4.898], [6.461, 6.04, 8.538], [5.078, 2.311, 9.154], [7.123, 5.537, 3.591], [5.206, 6.831, 1.495], [4.75, 0.459, 2.676], [9.782, 9.125, 9.335], [6.243, 7.179, 5.887], [7.043, 8.915, 8.17], [4.619, 10.775, 8.585], [7.533, 1.781, 7.34], [5.591, 4.714, 10.871], [8.809, 10.679, 0.327], [6.75, 0.299, 4.874], [10.514, 6.104, 9.098], [10.965, 11.022, 2.391], [0.586, 1.739, 10.618], [4.5, 8.319, 3.747], [6.473, 2.752, 3.134], [0.781, 4.051, 4.328], [2.864, 9.049, 10.528], [8.347, 4.487, 10.108], [8.966, 1.416, 9.884], [8.888, 3.718, 2.336]], "Ti": [[1.926, 1.37, 3.566], [0.106, 9.149, 6.884], [9.692, 2.294, 5.108], [3.073, 10.587, 5.622], [1.957, 6.084, 10.597], [0.038, 4.351, 1.127], [0.738, 5.698, 6.923]]}}, "structure_relaxed_by_dft": {"cubic_cell_side_angstrom": 11.497, "positions_angstrom": {"O": [[7.712, 9.882, 1.161], [11.303, 3.151, 5.33], [8.641, 5.071, 3.186], [9.86, 11.473, 1.327], [2.466, 0.724, 5.128], [4.058, 7.299, 2.567], [0.653, 2.847, 0.34], [5.664, 8.252, 0.731], [6.381, 2.525, 8.22], [6.044, 10.072, 8.657], [4.911, 7.525, 5.095], [7.502, 3.054, 1.895], [10.526, 5.54, 7.6], [3.164, 0.52, 2.526], [4.151, 10.893, 7.049], [9.838, 7.548, 9.335], [7.208, 4.931, 11.205], [7.872, 10.621, 4.638], [10.584, 1.381, 10.147], [9.585, 2.645, 3.359], [1.048, 5.404, 5.175], [2.066, 3.153, 3.904], [5.44, 10.99, 1.576], [9.674, 9.7, 10.87], [5.28, 3.144, 10.596], [10.256, 10.184, 3.528], [7.777, 5.103, 8.711], [5.293, 0.009, 4.217], [3.057, 9.969, 0.437], [1.226, 9.29, 10.612], [2.646, 4.519, 10.174], [6.864, 8.529, 6.605], [8.426, 2.754, 6.384], [0.6, 10.12, 1.644], [8.5, 9.562, 8.487], [8.219, 0.391, 10.89], [4.808, 5.567, 0.566], [8.584, 1.065, 8.377], [1.49, 10.109, 6.327], [9.872, 5.113, 10.193], [3.427, 9.436, 4.233], [3.169, 7.484, 10.612], [7.309, 6.509, 4.866], [0.292, 0.818, 3.03], [3.561, 9.809, 9.32], [8.456, 2.916, 10.176], [6.503, 6.344, 2.358], [0.124, 4.436, 2.922], [1.252, 0.404, 11.267], [1.41, 2.32, 9.378], [5.935, 6.1, 7.038], [5.29, 5.488, 9.493], [0.647, 6.29, 9.39], [5.194, 2.025, 2.545], [0.931, 5.835, 0.586], [6.834, 7.571, 9.022], [7.235, 1.671, 4.122], [11.08, 9.734, 8.541], [3.797, 2.929, 8.411], [9.922, 0.527, 5.404], [9.754, 4.073, 1.018], [6.767, 0.65, 6.458], [6.265, 4.177, 3.882], [4.781, 0.728, 9.366], [5.899, 9.032, 3.156], [1.763, 4.407, 7.691], [0.831, 7.528, 6.965], [10.031, 9.403, 5.939]], "Si": [[2.383, 3.532, 8.89], [1.46, 10.402, 0.32], [6.194, 9.539, 1.623], [9.489, 10.525, 4.911], [6.468, 6.06, 8.554], [5.082, 2.318, 9.173], [7.152, 5.542, 3.59], [5.228, 6.85, 1.502], [4.766, 0.459, 2.684], [9.803, 9.162, 9.349], [6.268, 7.191, 5.892], [7.06, 8.938, 8.177], [4.619, 10.796, 8.599], [7.542, 1.784, 7.354], [5.602, 4.728, 10.896], [8.832, 10.714, 0.327], [6.773, 0.3, 4.88], [10.535, 6.131, 9.121], [10.997, 11.046, 2.397], [0.586, 1.735, 10.646], [4.519, 8.347, 3.754], [6.501, 2.749, 3.129], [0.779, 4.045, 4.355], [2.875, 9.059, 10.557], [8.358, 4.504, 10.123], [8.987, 1.431, 9.903], [8.925, 3.711, 2.338]], "Ti": [[1.942, 1.374, 3.569], [0.09, 9.171, 6.9], [9.709, 2.295, 5.13], [3.057, 10.606, 5.638], [1.945, 6.103, 10.638], [0.046, 4.342, 1.146], [0.73, 5.715, 6.934]]}}, "run_times": ["melt and quench on the learned potential PET-MAD-S 1.6 (with VASP's single points, to correct its pressure), 6 runs (99 to 102 atoms): 5,680 to 7,002 s each on 4 vCPUs (AMD EPYC, Intel Xeon).", "r²SCAN+rVV10 relaxation in VASP, 6 runs (99 to 102 atoms): 260 to 1,578 s each on 16 vCPUs (AMD EPYC, Intel Xeon).", "r²SCAN response to a field in VASP, 4 runs (99 to 102 atoms): 835 to 1,835 s each on 16 vCPUs (AMD EPYC, Intel Xeon).", "r²SCAN+rVV10 force constants in VASP, 4 runs (99 to 102 atoms): 599 to 1,009 s each on 16 vCPUs (AMD EPYC).", "r²SCAN+rVV10 elastic constants in VASP, 6 runs (99 to 102 atoms): 783 to 1,537 s each on 16 vCPUs (AMD EPYC, Intel Xeon).", "HSE06 levels in VASP, 4 runs (99 to 102 atoms): 143 to 212 s each on 16 vCPUs (AMD EPYC).", "r²SCAN optical spectrum in VASP, 4 runs (99 to 102 atoms): 627 to 891 s each on 16 vCPUs (AMD EPYC).", "r²SCAN response to a field in VASP (again, by damped steps, as the Born charges had missed their sum rule), 2 runs (99 to 102 atoms): 1,043 to 1,167 s each on 16 vCPUs (Intel Xeon)."]}